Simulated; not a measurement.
{"formula": "Fe(CF3SO3)2·6H2O", "space_group": "P-1", "property": "relaxed structure and formation energy", "method": {"name": "r²SCAN+U+rVV10 (U = 2.5 eV on Fe)", "program": "dft", "known_error": "On molecular and organic crystals with hydrogen in our tests, none with a Hubbard U, it put 14 formation energies 0.1 eV per atom below their measured enthalpies, and made volumes 5% too small, on average. Its competing phases and elements may have used any of our builds. Put on one zero, their energies agreed within 0.13 meV per atom in nine of ten, but about one magnetic run in fifty ended in another state."}, "notes": ["The hull is built from a list of measured and predicted phases of these elements, in the same method. Most of those were relaxed by a learned potential and then loosely by DFT, which in a few left the potential's cell as it was.", "The energies of the metals with a U, and of O₂, F₂ and Cl₂, each have a shift that is fitted to measured formation enthalpies.", "In our tests on fluorides of Cr and Co, the method favoured the metal's higher valence by about 0.2 eV per metal atom, which bears on the energy above the hull.", "The formation energy leaves out zero-point energy, which matters with so much hydrogen.", "A label such as H1 counts that element's sites, in the structure's order.", "In our tests on oxides, the gap in r²SCAN with a U missed measured ones by 0.5 eV on average, and was about as often too wide as too narrow.", "r²SCAN+U+rVV10 can choose the wrong magnetic order, or give one to a crystal that really has none.", "With a U, an order of the d orbitals can distort a crystal far more than it really does."], "caution": "Some of these results are doubtful; see the notes after them.", "structure": {"cell": {"a": 6.47, "b": 6.602, "c": 9.273, "alpha": 74.31, "beta": 69.9, "gamma": 88.3}, "sites": [["Fe", "1a", 0, 0, 0], ["H", "2i", 0.0935, 0.4171, 0.8253], ["H", "2i", 0.1215, 0.814, 0.7714], ["H", "2i", 0.1343, 0.1776, 0.1803], ["H", "2i", 0.1368, 0.6543, 0.1739], ["H", "2i", 0.437, 0.9137, 0.8962], ["H", "2i", 0.4423, 0.1603, 0.8452], ["C", "2i", 0.2729, 0.237, 0.4565], ["S", "2i", 0.4468, 0.3991, 0.2564], ["O", "2i", 0.0006, 0.9035, 0.8007], ["O", "2i", 0.0361, 0.6801, 0.1144], ["O", "2i", 0.3287, 0.6187, 0.7438], ["O", "2i", 0.3458, 0.0328, 0.9058], ["O", "2i", 0.3685, 0.6096, 0.2485], ["O", "2i", 0.3972, 0.2992, 0.1484], ["F", "2i", 0.0613, 0.2695, 0.4779], ["F", "2i", 0.3039, 0.0341, 0.4658], ["F", "2i", 0.3254, 0.2878, 0.5694]], "relaxed_in": "r²SCAN+U+rVV10 (U = 2.5 eV on Fe)", "before_relaxation": {"source": "a measured one from the Crystallography Open Database", "space_group": "C2/m", "cell": {"a": 18.664, "b": 6.929, "c": 6.596, "beta": 104.92}, "sites": [["Fe", "2a", 0, 0, 0], ["H", "8j", 0.0667, 0.091, 0.693], ["H", "8j", 0.08, 0.245, 0.268], ["H", "8j", 0.095, 0.286, 0.089], ["C", "4i", 0.2765, 0, 0.2886], ["S", "4i", 0.3755, 0, 0.3116], ["O", "4i", 0.0492, 0, 0.7467], ["O", "4i", 0.381, 0, 0.0984], ["O", "8j", 0.0733, 0.2166, 0.1532], ["O", "8j", 0.0987, 0.3263, 0.5751], ["F", "4i", 0.2639, 0, 0.474], ["F", "8j", 0.2469, 0.1558, 0.1914]]}}, "values": {"formation_energy_eV_per_atom": -1.34, "energy_above_hull_meV_per_atom": 122, "band_gap_eV": 3.77, "gap_is_direct": true, "least_direct_gap_eV": 3.77, "density_g_per_cm3": 2.15, "volume_Å3_per_atom": 10.21, "magnetic_order": "ferromagnetic", "kind_of_order_is_decided_in_this_method": false, "net_moment_μB_per_formula_unit": 4.0, "dimensions_of_bonding": 0, "is_polar": false, "nearest_neighbours_Å": {"H–O": 0.97, "C–F": 1.33, "S–O": 1.45, "Fe–O": 2.1}, "neighbours": {"Fe": "6 O (2 at 2.10, 2 at 2.11 and 2 at 2.14 Å) [FeO₆ octahedron, angles 86 to 94°]", "H1, H2, H3, H4, H5 and H6": "1 O at 0.97 to 0.98 Å, facing 1 O at 1.79 to 1.86 Å (O–H···O 169 to 174°)", "C": "3 F at 1.33 Å and 1 S at 1.85 Å", "S": "3 O (1 at 1.45 and 2 at 1.46 Å) and 1 C at 1.85 Å", "O1, O2 and O4": "2 H at 0.97 to 0.98 Å (107 to 108° apart) and 1 Fe at 2.10 to 2.14 Å", "O3, O5 and O6": "1 S at 1.45 to 1.46 Å", "F1, F2 and F3": "1 C at 1.33 Å"}, "lowest_mixture_of_other_formulas": [{"formula": "(H3O)F", "space_group": "Pnma", "share_of_atoms": 0.369, "formation_energy_eV_per_atom": -1.368, "structure_is_from": "the Materials Project"}, {"formula": "(H3O)HSO4", "space_group": "P2_1/c", "share_of_atoms": 0.214, "formation_energy_eV_per_atom": -1.24, "structure_is_from": "the Materials Project"}, {"formula": "CO2", "space_group": "Pa-3", "share_of_atoms": 0.171, "formation_energy_eV_per_atom": -1.419, "structure_is_from": "the Materials Project"}, {"formula": "FeF3", "space_group": "R-3c", "share_of_atoms": 0.114, "formation_energy_eV_per_atom": -2.635, "structure_is_from": "the Materials Project"}, {"formula": "(H3O)SO3F", "space_group": "Pnma", "share_of_atoms": 0.107, "formation_energy_eV_per_atom": -1.372, "structure_is_from": "the Materials Project"}, {"formula": "S", "share_of_atoms": 0.024}], "energy_above_that_mixture_meV_per_atom": 122}, "measured": ["The calculation began from the structure of COD 4321645 (Hagen, Inorganic Chemistry, 2000, doi:10.1021/ic000444w)."], "notes_on_the_results": {"notes": ["DFT reaches this structure both by itself and after a learned potential has taken the relaxation's first steps. No distortion of lower symmetry was looked for, except any that an order of spins or orbitals brings, so the crystal may be unstable against one.", "Another state ties with parallel spins, which are shown by convention.", "The lowest orders that were compared lie within 1 meV per magnetic atom of each other, so in this method the crystal would order only below about 10 K, if at all, unless other pairs of spins couple more strongly.", "Its volume ends 13% smaller than in the measured structure from which it began. The calculation leaves out thermal and zero-point expansion.", "The crystal's relaxation began in space group C2/m with 35 atoms in the primitive cell, and didn't keep that symmetry.", "The strongest bonds, judged by their lengths, form separate FeO₆H₁₂ and CF₃SO₃ groups, and the shortest contact between those is H–O at 1.79 Å. Between atoms other than H it is O–O at 2.76 Å.", "The formation energy is relative to Fe's fitted energy, H₂ molecules, graphite, orthorhombic S₈, O₂'s fitted energy and F₂'s fitted energy.", "No other structure of this formula was found to lie lower.", "The magnetic order is undecided, since the lowest states are too close to rank with confidence.", "Occupations of the d shells' natural orbitals, out of 1 for each spin, with U = 2.5 eV on Fe: Fe, majority 1.00 × 4, 0.99 and minority 0.99, 0.10, 0.08, 0.02 × 2.", "The electrons with a U may settle in several states, and this is the lowest that a search found in this cell. The orbitals with a U have less symmetry than the starting structure, and the atoms were free to follow.", "The band gap is direct, at Γ. Both edges of the gap belong to the minority spin. The valence bands are as high at the zone-boundary point k = (0, 0, 0.5), to within 0.01 eV. Here k is in the reciprocal axes of the conventional cell."]}, "run_times": {"relaxation_and_ground_state": ["The learned potential PET-OMat, first guess at the structure, which DFT may not use (35 atoms): 16 s on 4 vCPUs (AMD EPYC).", "r²SCAN+U+rVV10 single point, 49 runs: from 5 s (35 atoms, 36 k-points, light settings) to 63 s (70 atoms, 24 k-points, spin-polarised, light settings) on 16 vCPUs, summing to 13 min.", "r²SCAN+U+rVV10 single point (35 atoms, 24 k-points, light settings): 8 s on 4 vCPUs (AMD EPYC).", "r²SCAN+U+rVV10 search for the lowest filling of the orbitals, 2 runs (35 atoms, 9 k-points, spin-polarised, light settings): 46 to 50 s each on 4 vCPUs (AMD EPYC).", "r²SCAN+U+rVV10 search for the lowest filling of the orbitals, 2 runs (spin-polarised, light settings): 23 s (35 atoms, 12 k-points) and 2.1 min (70 atoms, 8 k-points) on 16 vCPUs.", "r²SCAN+U+rVV10 relaxation, 17 runs (spin-polarised): from 11 s (35 atoms, 24 k-points, 2 steps) to 1.9 min (70 atoms, 64 k-points, 2 steps) on 16 vCPUs, summing to 14 min.", "r²SCAN+U+rVV10 single point with band energies, 2 runs (35 atoms, 120 k-points, spin-polarised): 23 s (bands at 14 k-points) and 44 s (bands at 129 k-points) on 16 vCPUs (AMD EPYC).", "Together these used 8.1 vCPU-hours."]}}